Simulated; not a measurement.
{"formula": "Cs2OsBr2F4", "space_group": "Fmmm", "property": "refractive index and optical absorption", "method": {"name": "r²SCAN+rVV10 by independent particles, moved to HSE06's gap, without excitons, local fields, phonons or spin–orbit coupling", "program": "dft", "known_error": "We have no test on magnets, and in our tests on 54 other crystals with direct gaps over 1.2 eV, it missed the refractive index measured below the gap by 3% on average."}, "notes": ["Spin–orbit coupling, which is left out, may change the gap and this spectrum.", "The onsets share the error of HSE06's gap. In our one test on a magnet of a 4d or 5d metal HSE06's gap was about 2 eV wider than the measured one, and in 44 magnetic insulators of 3d metals it missed by 0.7 eV on average.", "The remaining notes are on the crystal's structure and ground state.", "Without a U, the gap in r²SCAN+rVV10 of a compound with moments on an open d shell can be several times too narrow.", "The magnetic orders were compared without spin–orbit coupling, which is strong on Os, and can change which is lowest.", "r²SCAN+rVV10 can choose the wrong magnetic order, or give one to a crystal that really has none."], "caution": "Some of these results are doubtful; see the notes after them.", "structure": {"cell": {"a": 8.435, "b": 9.692, "c": 10.442}, "sites": [["Cs", "8f", 0.25, 0.25, 0.25], ["Os", "4a", 0, 0, 0], ["Br", "8g", 0.2949, 0, 0], ["F", "8h", 0, 0.1974, 0], ["F", "8i", 0, 0, 0.1901]], "relaxed_in": "r²SCAN+rVV10", "starting_structure": "a calculated one from the Alexandria database"}, "values": {"refractive_index_at_long_wavelengths": 1.77, "electronic_permittivity": 3.12, "refractive_index_at_589_nm": 1.8, "refractive_index_at_589_nm_by_polarisation": {"along a": 2.0, "along b": 1.72, "along c": 1.68}, "birefringence_at_long_wavelengths": 0.262, "birefringence_at_589_nm": 0.311, "abbe_number": null, "onset_of_direct_absorption_at_1_per_μm_eV": 3.22, "onset_above_band_gap_eV": 1.31, "onset_of_direct_absorption_at_10_per_μm_eV": 3.27, "direct_absorption_at_589_nm_per_μm": 0.016, "efficiency_of_an_ideal_solar_cell_0.5_μm_thick_by_direct_absorption_percent": 0.9}, "ground_state": {"method": "r²SCAN+rVV10", "program": "dft", "energy_above_hull_meV_per_atom": 27, "magnetic_order": "antiferromagnetic"}, "notes_on_the_results": {"notes": ["Every transition is moved up by 1.33 eV, which makes the least direct gap 1.99 eV, as in HSE06. The band gap in HSE06 is 1.91 eV, and without phonons nothing is absorbed between the two.", "The transition across r²SCAN+rVV10's least direct gap is forbidden or nearly so: its Kane energy 2|p|²/m is under 0.01 eV. No transition at that point up to 3.0 eV higher has a mean Kane energy of 1 eV.", "Direct absorption that is under 1 per μm, but can still matter in a thick piece, begins at the least direct gap of 1.99 eV.", "Some polarisation reaches 1 per μm at 3.21 eV, but from 3.36 to 4.22 eV none does, and only at 4.74 eV do they all. By axis, it is first reached at 3.23 eV along a, 3.21 eV along b and 4.74 eV along c. In between, the strongest absorption falls back to 0.00 per μm, at 3.45 eV.", "Up to 9 eV, the mean ε₂, smoothed by 0.1 eV, has 7 peaks, of which the lowest in energy and the most prominent are 0.41 at 3.3 eV, 1.1 at 4.5 eV, 2.8 at 5.6 eV and 3.2 at 6.1 eV.", "Light of 589 nm lies above the direct gap, so the index there is the real part of a complex one, which we haven't tested and which can change fast with the wavelength. The mean index rises by 0.0345 from 656 to 486 nm, for an Abbe number of 23.3, which doesn't count, since the crystal absorbs at or near those wavelengths.", "Sunlight (AM1.5G) offers 16.7 mA/cm² above the band gap of 1.91 eV, of which a film 500 nm thick on a mirror, with no reflection at its front, absorbs 0.6 by direct transitions. With only the radiative loss of a perfect absorber with that gap, a film's efficiency would be 0.9%. That is as uncertain as the absorption near the edge.", "The shift exceeds the gap that it corrects, so the strength of the absorption near the edge is uncertain. Where that absorption is strong, the index is uncertain too, even at long wavelengths. In a magnet one shift for all transitions is crude, and those within an ion's own shell, which colour many such crystals, are missing. If p, d or f levels of Os form a band edge, spin–orbit coupling mixes them, which can brighten a weak or forbidden transition, though not one that parity forbids, and can shrink the spread between polarisations.", "A weaker band lies below the main absorption, and the onset at 1 per μm may be either's.", "The remaining notes are on the crystal's structure and ground state.", "The crystal's relaxation began in space group I4/mmm with 9 atoms in the primitive cell, and didn't keep that symmetry.", "By the formula's charges, its Os has four 5d electrons, and in an octahedron spin–orbit coupling usually leaves such an ion with no moment (J = 0). So the real crystal may well have no moments on Os, and no order of them. In our tests K₂OsBr₆ and Ba₂YIrO₆ kept their moments even with the coupling, though both are really non-magnetic (Warzanowski et al., doi:10.1103/PhysRevB.108.125120, 2023; and Hammerath et al., arXiv:1707.06027, 2017)."]}, "run_times": {"this_property": ["HSE06 single point with band energies (18 atoms, 3×3×3 k-mesh, bands at 6 k-points, spin-polarised): 56 s on 16 vCPUs (Intel Xeon).", "r²SCAN+rVV10 single point with independent-particle optics (18 atoms, 108 k-points, 165 bands, k·p interpolation between the k-points, spin-polarised): 1.9 min on 16 vCPUs (Intel Xeon).", "r²SCAN+rVV10 single point with independent-particle optics (18 atoms, 108 k-points, 1 k-point for the optics, 37 empty bands, spin-polarised): 47 s on 16 vCPUs (Intel Xeon).", "Together these used 57 vCPU-minutes."]}}